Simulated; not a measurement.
{"material": "TaAl₃ on Si(111)", "family": "metallic compounds on silicon and germanium", "design": {"semiconductor": "Si", "face": "(111)", "contact": "TaAl3"}, "name": "TaAl₃ on Si(111)", "semiconductor": "Si", "semiconductor_face": "(111)", "contact": "TaAl3", "contact_structure": "relaxed from COD 4312726", "contact_space_group": "I4/mmm", "spin": "none, so any magnetic order is left out", "terminating_element": null, "segregated_element": null, "method": "Periodic cells of alternating semiconductor and contact, each with two interfaces and its own orientation of the contact, which takes the strain. The learned potential PET-MAD chose each cell's endings and arrangement. Our DFT code then relaxed all but the semiconductor's middle in r²SCAN (PAW, 480 eV). A barrier joins r²SCAN's Fermi level to the bulk's HSE06 band edges through the electrostatic potential in that middle, with spin–orbit coupling in the valence edge. It and the interface energy are means of the cell's two interfaces. The interface energy is against the bulk semiconductor and the strained contact, whose strain energy is the learned potential's, at the chemical potentials given, which are in the middle of any range that is left free, and against the pure element for any added atoms. That with no reservoir has each cell at the potentials that favour it least, of those that the two crystals allow. A relaxation has settled once its forces are under 0.12 eV/Å and the next step promises under 0.03 eV, or once they are under 0.35 eV/Å and two steps have gained under 0.03 eV.", "check_against_measurements": {"summary": "This method failed its comparison with measurements on such contacts. Against published barriers of 12 compound contacts on Si and Ge, half of them sputtered nitrides and most with one reading, it was 0.30 eV off (root mean square). The difference between two contacts was 0.36 eV off, which is worse than the 0.26 eV of predicting none, and had the right sign in only 7 of 18 pairs that differ by 0.2 eV or more. Three of the nitrides, including the worst miss, had an amorphous layer at the interface, which the calculation lacks, but it fails without them too. SiGe and interface energies are unchecked. So these values are this method's, and aren't known to be a real contact's.", "properties": {}}, "notes": ["every interface is clean and at 0 K; the search lets the outer 3 to 4 Å of each crystal mix, which for a reactive metal can take up most or all of the contact, as that may be only 11 Å thick", "the search is short and can miss the lowest arrangement, and the barriers have no image lowering or band bending", "the k-mesh is shifted to leave out the zone's centre, so states at a band's very edge aren't sampled; a negative barrier means that the Fermi level lies in the band, and its size is rough", "VASP supplied the band edges' small steps from the k-mesh to the true extrema, and the spin–orbit shift"], "electron_barrier_eV": 0.57, "hole_barrier_eV": 0.55, "hse06_band_gap_eV": 1.12, "interface_energy_J_per_m2": 1.23, "interface_energy_with_no_reservoir_J_per_m2": 1.31, "values_are": "means over the cells", "cells_without_a_result": 0, "barrier_standard_error_eV": 0.07, "barrier_standard_error_is": "from the 0.14 eV by which such a contact's cells usually scatter", "chemical_potentials_against_the_elements_eV": {"Si": 0.0, "Ta": -0.74, "Al": -0.25}, "cells": [{"contact_face": "(101)", "contact_strains_percent": [2.6, -7.0], "area_angstrom2": 102.5, "formula": "Al69Si125Ta24", "electron_barrier_eV": 0.55, "hole_barrier_eV": 0.57, "interface_energy_J_per_m2": 1.14, "k_mesh": [4, 4, 1], "largest_force_eV_per_angstrom": 0.1, "relaxation_settled": true, "thickest_mixed_layer_angstrom": 0.1, "contact_atoms": 93, "contact_atoms_over_3.6_angstrom_from_the_semiconductors": 56, "structure_from_the_learned_potential": {"lattice_angstrom": [[-1.923, 9.993, 0.0], [-9.616, -3.331, 0.0], [4.81, 0.982, 38.804]], "species": ["Al", "Al", "Al", "Al", "Al", "Al", "Ta", "Ta", "Ta", "Ta", "Ta", "Ta", "Al", "Al", "Al", "Al", "Al", "Al", "Al", "Si", "Si", "Si", "Al", "Al", "Si", "Si", "Si", "Si", "Si", "Si", "Si", "Si", "Si", "Si", "Si", "Si", "Si", "Si", "Si", "Si", "Si", "Si", "Si", "Si", "Si", "Si", "Si", "Si", "Si", "Si", "Si", "Si", "Si", "Si", "Si", "Si", "Si", "Si", "Si", "Si", "Si", "Si", "Si", "Si", "Si", "Si", "Si", "Si", "Si", "Si", "Si", "Si", "Si", "Si", "Si", "Si", "Si", "Si", "Si", "Si", "Si", "Si", "Si", "Si", "Si", "Si", "Si", "Si", "Si", "Si", "Si", "Si", "Si", "Si", "Si", "Si", "Si", "Si", "Si", "Si", "Si", "Si", "Si", "Si", "Si", "Si", "Si", "Si", "Si", "Si", "Si", "Si", "Si", "Si", "Si", "Si", "Si", "Si", "Si", "Si", "Si", "Si", "Si", "Si", "Si", "Si", "Si", "Si", "Si", "Si", "Si", "Si", "Si", "Si", "Si", "Si", "Si", "Si", "Si", "Si", "Si", "Si", "Si", "Si", "Si", "Si", "Al", "Al", "Al", "Al", "Al", "Al", "Ta", "Ta", "Ta", "Ta", "Ta", "Ta", "Al", "Al", "Al", "Al", "Al", "Al", "Al", "Al", "Al", "Al", "Al", "Al", "Al", "Al", "Al", "Al", "Al", "Al", "Ta", "Ta", "Ta", "Ta", "Ta", "Ta", "Al", "Al", "Al", "Al", "Al", "Al", "Al", "Al", "Al", "Al", "Al", "Al", "Al", "Al", "Al", "Al", "Al", "Al", "Ta", "Ta", "Ta", "Ta", "Ta", "Ta", "Al", "Al", "Al", "Al", "Al", "Al", "Al", "Al", "Al", "Al", "Al", "Al"], "cartesian_positions_angstrom": [[-8.685, 7.006, -16.706], [-4.205, 1.415, -16.676], [-0.682, 0.846, -16.631], [-5.107, 6.404, -16.637], [-1.587, 5.837, -16.625], [-7.706, 1.945, -16.527], [-4.657, -1.359, -15.836], [-3.016, 8.075, -15.809], [-9.164, 4.19, -15.697], [-8.159, -0.822, -15.687], [-2.097, 3.034, -15.682], [-5.616, 3.627, -15.657], [-7.092, 6.034, -14.877], [-10.534, 6.572, -14.827], [-2.7, 0.379, -14.835], [-5.983, 0.88, -14.805], [-9.633, 1.365, -14.787], [-3.365, 5.31, -14.791], [-4.929, 7.524, -13.991], [-0.399, 2.051, -13.905], [-6.348, -1.588, -13.903], [-3.91, 2.769, -13.874], [-7.528, 3.121, -13.773], [-1.441, 7.034, -13.76], [-2.93, 9.237, -13.468], [-5.385, 5.042, -13.389], [-8.947, 5.385, -13.386], [-1.868, 5.684, -11.564], [-5.876, -1.179, -11.555], [-9.706, -1.113, -11.525], [-3.895, 2.291, -11.528], [-7.698, 2.249, -11.439], [-3.862, 8.846, -11.365], [-9.578, 5.521, -11.187], [-5.738, 5.452, -11.154], [-3.922, 0.014, -10.798], [-1.956, 3.412, -10.749], [-7.753, -0.015, -10.726], [-0.018, 0.031, -10.587], [-3.787, 6.635, -10.564], [-7.657, 6.685, -10.527], [-9.599, 3.289, -10.505], [-5.786, 3.233, -10.481], [-3.861, 0.009, -8.367], [-1.928, 3.36, -8.339], [-7.711, -0.004, -8.325], [0.002, 0.023, -8.233], [-3.818, 6.668, -8.215], [-7.664, 6.681, -8.192], [-9.605, 3.316, -8.178], [-5.753, 3.288, -8.162], [-1.946, 1.133, -7.506], [-5.777, 1.061, -7.464], [-5.741, 7.806, -7.465], [-9.62, 1.086, -7.463], [-7.686, -2.202, -7.461], [-3.829, 4.438, -7.455], [-1.908, 7.79, -7.445], [-7.675, 4.441, -7.443], [-7.693, -2.221, -5.104], [-9.616, 1.11, -5.104], [-5.77, 7.773, -5.104], [-5.77, 1.11, -5.104], [-7.693, 4.442, -5.104], [-1.923, 7.773, -5.104], [-1.923, 1.11, -5.104], [-3.846, 4.442, -5.104], [-5.77, -1.11, -4.318], [-7.693, 2.221, -4.318], [-3.846, 8.883, -4.318], [-3.846, 2.221, -4.318], [-5.77, 5.552, -4.318], [-9.616, 5.552, -4.318], [-9.616, -1.11, -4.318], [-1.923, 5.552, -4.318], [-5.77, -1.11, -1.963], [-7.693, 2.221, -1.963], [-3.846, 8.883, -1.963], [-3.846, 2.221, -1.963], [-5.77, 5.552, -1.963], [-9.616, 5.552, -1.963], [-9.616, -1.11, -1.963], [-1.923, 5.552, -1.963], [-3.846, 0.0, -1.178], [-5.77, 3.331, -1.178], [-1.923, 9.993, -1.178], [-1.923, 3.331, -1.178], [-3.846, 6.662, -1.178], [-7.693, 6.662, -1.178], [-7.693, 0.0, -1.178], [-9.616, 3.331, -1.178], [-3.846, 0.0, 1.178], [-5.77, 3.331, 1.178], [-1.923, 9.993, 1.178], [-1.923, 3.331, 1.178], [-3.846, 6.662, 1.178], [-7.693, 6.662, 1.178], [-7.693, 0.0, 1.178], [-9.616, 3.331, 1.178], [-1.923, 1.11, 1.963], [-3.846, 4.442, 1.963], [-7.693, -2.221, 1.963], [-9.616, 1.11, 1.963], [-1.923, 7.773, 1.963], [-5.77, 7.773, 1.963], [-5.77, 1.11, 1.963], [-7.693, 4.442, 1.963], [-1.923, 1.11, 4.318], [-3.846, 4.442, 4.318], [-7.693, -2.221, 4.318], [-9.616, 1.11, 4.318], [-1.923, 7.773, 4.318], [-5.77, 7.773, 4.318], [-5.77, 1.11, 4.318], [-7.693, 4.442, 4.318], [-9.616, -1.11, 5.104], [-1.923, 5.552, 5.104], [-5.77, -1.11, 5.104], [-7.693, 2.221, 5.104], [-9.616, 5.552, 5.104], [-3.846, 8.883, 5.104], [-3.846, 2.221, 5.104], [-5.77, 5.552, 5.104], [-3.887, 2.229, 7.385], [-1.973, 5.572, 7.425], [-7.723, 2.227, 7.438], [-5.79, 5.51, 7.459], [-9.608, 5.501, 7.507], [-5.697, -1.094, 7.503], [-3.824, 8.88, 7.514], [-9.565, -1.077, 7.521], [-1.97, 3.356, 8.14], [-9.571, -3.319, 8.248], [-7.687, 6.644, 8.262], [-5.807, 3.282, 8.279], [-7.582, 0.056, 8.291], [-3.897, 6.61, 8.3], [-3.762, 0.079, 8.3], [-9.676, 3.229, 8.353], [-2.935, 3.514, 10.252], [-7.033, 0.922, 10.447], [-4.153, 5.721, 10.519], [-9.431, -3.134, 10.576], [-3.404, 0.838, 10.554], [-7.735, 6.449, 10.608], [-10.077, 2.402, 10.628], [-5.36, 3.038, 10.762], [-0.876, 2.699, 11.377], [-5.665, 8.322, 11.413], [-7.339, -1.266, 11.457], [-8.132, 3.953, 11.443], [-2.097, 7.791, 11.43], [-6.025, 5.58, 12.295], [-2.432, 5.087, 12.302], [-5.224, 0.532, 12.32], [-1.635, 0.043, 12.344], [-9.604, 6.174, 12.367], [-8.657, 1.181, 12.379], [-3.108, 2.338, 13.005], [-3.97, 7.285, 13.171], [-7.514, 7.83, 13.214], [-6.484, 2.841, 13.208], [-10.039, 3.465, 13.246], [-9.12, -1.639, 13.325], [-4.389, 4.518, 14.084], [-7.942, 5.068, 14.118], [-0.934, 3.913, 14.125], [-1.903, 8.97, 14.137], [-3.524, -0.514, 14.105], [-7.032, 0.064, 14.155], [-8.432, 2.338, 15.002], [-9.38, 7.302, 15.047], [-2.337, 6.227, 15.013], [-1.49, 1.232, 14.974], [-5.86, 6.761, 14.997], [-4.879, 1.762, 14.982], [-8.922, -0.456, 15.926], [-9.862, 4.566, 15.921], [-2.821, 3.456, 15.926], [-3.794, 8.436, 15.91], [-6.321, 3.995, 15.893], [-5.385, -1.011, 15.923], [-6.809, 1.222, 16.793], [-7.746, 6.205, 16.81], [-10.332, 1.782, 16.808], [-9.408, -3.208, 16.785], [-4.241, 5.669, 16.795], [-3.296, 0.658, 16.814], [-8.23, 3.447, 17.703], [-7.284, -1.555, 17.7], [-2.148, 7.343, 17.705], [-1.204, 2.341, 17.702], [-5.674, 7.889, 17.702], [-4.721, 2.891, 17.7], [-8.718, 0.685, 18.603], [-9.672, 5.691, 18.576], [-2.63, 4.582, 18.586], [-1.665, -0.423, 18.598], [-6.128, 5.12, 18.602], [-5.2, 0.135, 18.586], [-9.191, -2.08, 19.483], [-10.148, 2.898, 19.497], [-3.105, 1.795, 19.484], [-4.051, 6.799, 19.49], [-6.616, 2.343, 19.5], [-7.574, 7.346, 19.478], [-7.082, -0.413, 20.377], [-8.034, 4.568, 20.377], [-1.037, 3.476, 20.386], [-1.936, 8.467, 20.373], [-4.494, 4.008, 20.406], [-3.589, -0.957, 20.37], [-8.52, 1.809, 21.314], [-9.464, 6.833, 21.257], [-2.428, 5.728, 21.33], [-1.488, 0.726, 21.271], [-5.928, 6.279, 21.281], [-4.983, 1.27, 21.319]]}, "structure_relaxed_in_r2scan": {"lattice_angstrom": [[-1.923, 9.993, 0.0], [-9.616, -3.331, 0.0], [4.819, 1.004, 38.859]], "species": ["Al", "Al", "Al", "Al", "Al", "Al", "Ta", "Ta", "Ta", "Ta", "Ta", "Ta", "Al", "Al", "Al", "Al", "Al", "Al", "Al", "Si", "Si", "Si", "Al", "Al", "Si", "Si", "Si", "Si", "Si", "Si", "Si", "Si", "Si", "Si", "Si", "Si", "Si", "Si", "Si", "Si", "Si", "Si", "Si", "Si", "Si", "Si", "Si", "Si", "Si", "Si", "Si", "Si", "Si", "Si", "Si", "Si", "Si", "Si", "Si", "Si", "Si", "Si", "Si", "Si", "Si", "Si", "Si", "Si", "Si", "Si", "Si", "Si", "Si", "Si", "Si", "Si", "Si", "Si", "Si", "Si", "Si", "Si", "Si", "Si", "Si", "Si", "Si", "Si", "Si", "Si", "Si", "Si", "Si", "Si", "Si", "Si", "Si", "Si", "Si", "Si", "Si", "Si", "Si", "Si", "Si", "Si", "Si", "Si", "Si", "Si", "Si", "Si", "Si", "Si", "Si", "Si", "Si", "Si", "Si", "Si", "Si", "Si", "Si", "Si", "Si", "Si", "Si", "Si", "Si", "Si", "Si", "Si", "Si", "Si", "Si", "Si", "Si", "Si", "Si", "Si", "Si", "Si", "Si", "Si", "Si", "Si", "Al", "Al", "Al", "Al", "Al", "Al", "Ta", "Ta", "Ta", "Ta", "Ta", "Ta", "Al", "Al", "Al", "Al", "Al", "Al", "Al", "Al", "Al", "Al", "Al", "Al", "Al", "Al", "Al", "Al", "Al", "Al", "Ta", "Ta", "Ta", "Ta", "Ta", "Ta", "Al", "Al", "Al", "Al", "Al", "Al", "Al", "Al", "Al", "Al", "Al", "Al", "Al", "Al", "Al", "Al", "Al", "Al", "Ta", "Ta", "Ta", "Ta", "Ta", "Ta", "Al", "Al", "Al", "Al", "Al", "Al", "Al", "Al", "Al", "Al", "Al", "Al"], "cartesian_positions_angstrom": [[-8.678, 6.95, -16.698], [-4.215, 1.365, -16.684], [-0.709, 0.806, -16.652], [-5.093, 6.374, -16.652], [-1.585, 5.797, -16.647], [-7.715, 1.893, -16.546], [-4.686, -1.411, -15.816], [-3.016, 8.038, -15.823], [-9.157, 4.167, -15.695], [-8.168, -0.854, -15.686], [-2.088, 3.014, -15.684], [-5.618, 3.569, -15.68], [-7.037, 5.923, -14.908], [-10.588, 6.514, -14.886], [-2.729, 0.33, -14.852], [-6.003, 0.814, -14.812], [-9.648, 1.343, -14.78], [-3.333, 5.304, -14.793], [-4.916, 7.483, -13.99], [-0.408, 1.997, -13.87], [-6.416, -1.851, -13.858], [-3.882, 2.871, -13.821], [-7.558, 3.028, -13.804], [-1.435, 7.028, -13.784], [-2.943, 9.267, -13.483], [-5.319, 4.976, -13.384], [-8.947, 5.539, -13.404], [-1.884, 5.704, -11.57], [-5.89, -1.192, -11.569], [-9.707, -1.101, -11.512], [-3.895, 2.299, -11.5], [-7.704, 2.28, -11.434], [-3.859, 8.876, -11.359], [-9.582, 5.529, -11.175], [-5.751, 5.464, -11.159], [-3.934, 0.011, -10.801], [-1.953, 3.433, -10.735], [-7.75, 0.006, -10.732], [-0.012, 0.046, -10.561], [-3.801, 6.651, -10.569], [-7.666, 6.69, -10.512], [-9.614, 3.299, -10.502], [-5.79, 3.249, -10.465], [-3.87, 0.009, -8.366], [-1.93, 3.37, -8.332], [-7.71, 0.006, -8.329], [0.001, 0.03, -8.216], [-3.828, 6.672, -8.218], [-7.663, 6.681, -8.182], [-9.61, 3.318, -8.178], [-5.758, 3.29, -8.151], [-1.955, 1.138, -7.507], [-5.779, 1.064, -7.462], [-5.744, 7.81, -7.464], [-9.619, 1.091, -7.462], [-7.685, -2.194, -7.461], [-3.832, 4.444, -7.454], [-1.914, 7.791, -7.445], [-7.681, 4.441, -7.442], [-7.693, -2.221, -5.104], [-9.616, 1.11, -5.104], [-5.77, 7.773, -5.104], [-5.77, 1.11, -5.104], [-7.693, 4.442, -5.104], [-1.923, 7.773, -5.104], [-1.923, 1.11, -5.104], [-3.846, 4.442, -5.104], [-5.77, -1.11, -4.318], [-7.693, 2.221, -4.318], [-3.846, 8.883, -4.318], [-3.846, 2.221, -4.318], [-5.77, 5.552, -4.318], [-9.616, 5.552, -4.318], [-9.616, -1.11, -4.318], [-1.923, 5.552, -4.318], [-5.77, -1.11, -1.963], [-7.693, 2.221, -1.963], [-3.846, 8.883, -1.963], [-3.846, 2.221, -1.963], [-5.77, 5.552, -1.963], [-9.616, 5.552, -1.963], [-9.616, -1.11, -1.963], [-1.923, 5.552, -1.963], [-3.846, 0.0, -1.178], [-5.77, 3.331, -1.178], [-1.923, 9.993, -1.178], [-1.923, 3.331, -1.178], [-3.846, 6.662, -1.178], [-7.693, 6.662, -1.178], [-7.693, 0.0, -1.178], [-9.616, 3.331, -1.178], [-3.846, 0.0, 1.178], [-5.77, 3.331, 1.178], [-1.923, 9.993, 1.178], [-1.923, 3.331, 1.178], [-3.846, 6.662, 1.178], [-7.693, 6.662, 1.178], [-7.693, 0.0, 1.178], [-9.616, 3.331, 1.178], [-1.923, 1.11, 1.963], [-3.846, 4.442, 1.963], [-7.693, -2.221, 1.963], [-9.616, 1.11, 1.963], [-1.923, 7.773, 1.963], [-5.77, 7.773, 1.963], [-5.77, 1.11, 1.963], [-7.693, 4.442, 1.963], [-1.923, 1.11, 4.318], [-3.846, 4.442, 4.318], [-7.693, -2.221, 4.318], [-9.616, 1.11, 4.318], [-1.923, 7.773, 4.318], [-5.77, 7.773, 4.318], [-5.77, 1.11, 4.318], [-7.693, 4.442, 4.318], [-9.616, -1.11, 5.104], [-1.923, 5.552, 5.104], [-5.77, -1.11, 5.104], [-7.693, 2.221, 5.104], [-9.616, 5.552, 5.104], [-3.846, 8.883, 5.104], [-3.846, 2.221, 5.104], [-5.77, 5.552, 5.104], [-3.892, 2.222, 7.383], [-1.958, 5.58, 7.416], [-7.712, 2.236, 7.429], [-5.785, 5.509, 7.471], [-9.607, 5.517, 7.509], [-5.694, -1.078, 7.504], [-3.817, 8.875, 7.512], [-9.567, -1.082, 7.507], [-1.97, 3.359, 8.091], [-9.574, -3.316, 8.263], [-7.682, 6.662, 8.271], [-5.804, 3.279, 8.298], [-7.593, 0.066, 8.274], [-3.88, 6.607, 8.302], [-3.748, 0.078, 8.298], [-9.665, 3.249, 8.335], [-2.895, 3.527, 10.208], [-7.013, 0.968, 10.41], [-4.123, 5.752, 10.516], [-9.408, -2.953, 10.565], [-3.336, 0.847, 10.532], [-7.715, 6.46, 10.616], [-10.035, 2.517, 10.633], [-5.313, 3.056, 10.787], [-0.866, 2.644, 11.361], [-5.588, 8.3, 11.451], [-7.427, -1.266, 11.404], [-8.08, 3.965, 11.463], [-2.103, 7.828, 11.438], [-5.999, 5.58, 12.306], [-2.394, 5.091, 12.29], [-5.226, 0.501, 12.283], [-1.636, 0.019, 12.378], [-9.601, 6.145, 12.366], [-8.645, 1.195, 12.371], [-3.098, 2.294, 13.022], [-3.938, 7.284, 13.224], [-7.527, 7.824, 13.182], [-6.442, 2.828, 13.215], [-10.034, 3.473, 13.259], [-9.112, -1.663, 13.354], [-4.36, 4.505, 14.09], [-7.94, 5.05, 14.138], [-0.931, 3.864, 14.112], [-1.892, 8.953, 14.174], [-3.533, -0.536, 14.131], [-7.02, 0.051, 14.159], [-8.423, 2.323, 15.015], [-9.359, 7.286, 15.072], [-2.314, 6.2, 15.04], [-1.483, 1.203, 15.013], [-5.862, 6.749, 15.019], [-4.867, 1.743, 15.021], [-8.91, -0.472, 15.943], [-9.851, 4.537, 15.955], [-2.806, 3.429, 15.947], [-3.786, 8.403, 15.947], [-6.304, 3.976, 15.903], [-5.38, -1.029, 15.961], [-6.803, 1.203, 16.815], [-7.742, 6.185, 16.835], [-10.318, 1.761, 16.826], [-9.396, -3.232, 16.809], [-4.235, 5.651, 16.812], [-3.293, 0.633, 16.842], [-8.218, 3.427, 17.726], [-7.284, -1.575, 17.733], [-2.145, 7.312, 17.738], [-1.195, 2.322, 17.726], [-5.67, 7.867, 17.741], [-4.717, 2.875, 17.72], [-8.716, 0.662, 18.634], [-9.669, 5.666, 18.616], [-2.618, 4.555, 18.618], [-1.655, -0.446, 18.635], [-6.12, 5.1, 18.636], [-5.192, 0.108, 18.622], [-9.189, -2.104, 19.517], [-10.134, 2.875, 19.526], [-3.099, 1.776, 19.503], [-4.04, 6.766, 19.535], [-6.608, 2.324, 19.53], [-7.57, 7.319, 19.519], [-7.088, -0.44, 20.402], [-8.028, 4.552, 20.409], [-1.035, 3.446, 20.417], [-1.936, 8.445, 20.415], [-4.489, 3.984, 20.427], [-3.582, -0.988, 20.409], [-8.512, 1.801, 21.356], [-9.478, 6.798, 21.304], [-2.408, 5.702, 21.374], [-1.493, 0.7, 21.304], [-5.922, 6.265, 21.328], [-4.972, 1.256, 21.344]]}}, {"contact_face": "(101)", "contact_strains_percent": [2.6, -7.0], "area_angstrom2": 102.5, "formula": "Al65Si126Ta24", "electron_barrier_eV": 0.52, "hole_barrier_eV": 0.6, "interface_energy_J_per_m2": 1.23, "k_mesh": [4, 4, 1], "largest_force_eV_per_angstrom": 0.068, "relaxation_settled": true, "thickest_mixed_layer_angstrom": 0.7, "contact_atoms": 89, "contact_atoms_over_3.6_angstrom_from_the_semiconductors": 53, "structure_from_the_learned_potential": {"lattice_angstrom": [[-1.923, 9.993, 0.0], [-9.616, -3.331, 0.0], [2.456, -0.74, 38.38]], "species": ["Al", "Al", "Al", "Al", "Al", "Al", "Al", "Al", "Al", "Al", "Al", "Al", "Ta", "Ta", "Ta", "Ta", "Ta", "Ta", "Si", "Al", "Al", "Al", "Al", "Al", "Si", "Si", "Si", "Si", "Si", "Si", "Si", "Si", "Si", "Si", "Si", "Si", "Si", "Si", "Si", "Si", "Si", "Si", "Si", "Si", "Si", "Si", "Si", "Si", "Si", "Si", "Si", "Si", "Si", "Si", "Si", "Si", "Si", "Si", "Si", "Si", "Si", "Si", "Si", "Si", "Si", "Si", "Si", "Si", "Si", "Si", "Si", "Si", "Si", "Si", "Si", "Si", "Si", "Si", "Si", "Si", "Si", "Si", "Si", "Si", "Si", "Si", "Si", "Si", "Si", "Si", "Si", "Si", "Si", "Si", "Si", "Si", "Si", "Si", "Si", "Si", "Si", "Si", "Si", "Si", "Si", "Si", "Si", "Si", "Si", "Si", "Si", "Si", "Si", "Si", "Si", "Si", "Si", "Si", "Si", "Si", "Si", "Si", "Si", "Si", "Si", "Si", "Si", "Si", "Si", "Si", "Si", "Si", "Si", "Si", "Si", "Si", "Si", "Si", "Si", "Si", "Si", "Si", "Si", "Si", "Si", "Si", "Si", "Si", "Si", "Al", "Al", "Al", "Al", "Al", "Al", "Ta", "Ta", "Ta", "Ta", "Ta", "Ta", "Al", "Al", "Al", "Al", "Al", "Al", "Al", "Al", "Al", "Al", "Al", "Al", "Al", "Al", "Al", "Al", "Al", "Al", "Ta", "Ta", "Ta", "Ta", "Ta", "Ta", "Al", "Al", "Al", "Al", "Al", "Al", "Al", "Al", "Al", "Al", "Al", "Al", "Al", "Al", "Al", "Al", "Al", "Al", "Ta", "Ta", "Ta", "Ta", "Ta", "Ta", "Al", "Al", "Al", "Al", "Al", "Al"], "cartesian_positions_angstrom": [[-3.495, 8.912, -17.183], [-9.583, 5.041, -17.147], [-5.094, -0.482, -17.145], [-6.05, 4.514, -17.136], [-8.584, 0.051, -17.114], [-2.497, 3.939, -17.122], [-2.002, 6.691, -16.289], [-8.12, 2.839, -16.254], [-4.578, 2.306, -16.224], [-5.708, 7.313, -16.151], [-1.037, 1.717, -16.104], [-7.201, -2.135, -16.072], [-3.183, -0.009, -15.39], [-4.132, 5.092, -15.366], [-11.258, 6.05, -15.365], [-7.704, 5.575, -15.352], [-10.198, 1.168, -15.347], [-6.671, 0.637, -15.346], [-3.697, 7.665, -14.712], [-9.773, 3.827, -14.478], [-6.25, 3.326, -14.47], [-2.704, 2.809, -14.36], [-8.868, -1.138, -14.081], [-5.441, -1.636, -14.072], [-4.681, 1.071, -13.688], [-8.283, 1.6, -13.676], [-2.262, 5.316, -13.656], [-5.885, 5.696, -13.617], [-9.462, 6.179, -13.581], [-1.502, -0.386, -13.504], [-3.933, 2.149, -11.583], [-9.534, -1.132, -11.571], [-5.703, -1.189, -11.529], [-7.786, 2.182, -11.428], [-1.99, 5.563, -11.361], [-9.583, 5.63, -11.306], [-5.781, 5.609, -11.305], [-3.757, 8.98, -11.29], [-1.917, 3.268, -10.772], [-5.8, 3.319, -10.714], [-7.638, -0.053, -10.66], [-9.653, 3.353, -10.628], [-3.852, -0.019, -10.613], [-3.851, 6.722, -10.57], [-9.554, -3.247, -10.501], [-7.674, 6.693, -10.486], [-1.927, 3.307, -8.348], [-5.77, 3.317, -8.313], [-7.672, -0.006, -8.285], [-9.622, 3.33, -8.262], [-3.848, 0.006, -8.25], [-3.838, 6.676, -8.224], [-9.594, -3.302, -8.18], [-7.68, 6.665, -8.168], [-9.618, 1.091, -7.501], [-3.839, 4.427, -7.497], [-5.769, 1.114, -7.468], [-7.684, 4.421, -7.466], [-1.928, 1.121, -7.46], [-1.911, 7.783, -7.45], [-5.756, 7.785, -7.44], [-7.673, -2.2, -7.43], [-7.693, -2.221, -5.104], [-9.616, 1.11, -5.104], [-5.77, 7.773, -5.104], [-5.77, 1.11, -5.104], [-7.693, 4.442, -5.104], [-1.923, 7.773, -5.104], [-1.923, 1.11, -5.104], [-3.846, 4.442, -5.104], [-5.77, -1.11, -4.318], [-7.693, 2.221, -4.318], [-3.846, 8.883, -4.318], [-3.846, 2.221, -4.318], [-5.77, 5.552, -4.318], [-9.616, 5.552, -4.318], [-9.616, -1.11, -4.318], [-1.923, 5.552, -4.318], [-5.77, -1.11, -1.963], [-7.693, 2.221, -1.963], [-3.846, 8.883, -1.963], [-3.846, 2.221, -1.963], [-5.77, 5.552, -1.963], [-9.616, 5.552, -1.963], [-9.616, -1.11, -1.963], [-1.923, 5.552, -1.963], [-3.846, 0.0, -1.178], [-5.77, 3.331, -1.178], [-1.923, 9.993, -1.178], [-1.923, 3.331, -1.178], [-3.846, 6.662, -1.178], [-7.693, 6.662, -1.178], [-7.693, 0.0, -1.178], [-9.616, 3.331, -1.178], [-3.846, 0.0, 1.178], [-5.77, 3.331, 1.178], [-1.923, 9.993, 1.178], [-1.923, 3.331, 1.178], [-3.846, 6.662, 1.178], [-7.693, 6.662, 1.178], [-7.693, 0.0, 1.178], [-9.616, 3.331, 1.178], [-1.923, 1.11, 1.963], [-3.846, 4.442, 1.963], [-7.693, -2.221, 1.963], [-9.616, 1.11, 1.963], [-1.923, 7.773, 1.963], [-5.77, 7.773, 1.963], [-5.77, 1.11, 1.963], [-7.693, 4.442, 1.963], [-1.923, 1.11, 4.318], [-3.846, 4.442, 4.318], [-7.693, -2.221, 4.318], [-9.616, 1.11, 4.318], [-1.923, 7.773, 4.318], [-5.77, 7.773, 4.318], [-5.77, 1.11, 4.318], [-7.693, 4.442, 4.318], [-9.616, -1.11, 5.104], [-1.923, 5.552, 5.104], [-5.77, -1.11, 5.104], [-7.693, 2.221, 5.104], [-9.616, 5.552, 5.104], [-3.846, 8.883, 5.104], [-3.846, 2.221, 5.104], [-5.77, 5.552, 5.104], [-5.804, -1.109, 7.417], [-3.91, 8.856, 7.415], [-5.71, 5.549, 7.406], [-9.645, -1.154, 7.475], [-9.651, 5.556, 7.475], [-3.831, 2.19, 7.52], [-7.665, 2.238, 7.528], [-1.889, 5.595, 7.534], [-7.668, 6.65, 8.116], [-7.729, -0.033, 8.23], [-1.903, 3.34, 8.265], [-2.017, 9.918, 8.28], [-3.902, -0.08, 8.287], [-5.707, 3.368, 8.295], [-3.836, 6.692, 8.314], [-9.542, 3.396, 8.391], [-6.694, 6.587, 10.226], [-2.545, 9.041, 10.441], [-4.243, -0.86, 10.531], [-5.397, 4.137, 10.535], [-7.822, -0.22, 10.557], [-1.811, 3.544, 10.597], [-9.09, 4.297, 10.629], [-4.244, 6.96, 10.807], [-1.426, 6.086, 11.409], [-8.733, 7.341, 11.358], [-3.898, 1.702, 11.387], [-7.434, 2.22, 11.403], [-0.271, 1.274, 11.411], [-7.09, 4.963, 12.236], [-3.515, 4.439, 12.264], [-2.412, -0.507, 12.291], [-9.556, 0.522, 12.332], [-5.994, -0.01, 12.325], [-10.514, 5.507, 12.37], [-6.454, 7.695, 12.998], [-5.574, 2.742, 13.161], [-2.023, 2.193, 13.175], [-9.11, 3.236, 13.21], [-3.05, 7.188, 13.195], [-8.13, -1.654, 13.318], [-5.151, 5.502, 14.055], [-8.603, 6.109, 14.092], [-1.597, 4.958, 14.087], [-7.641, 1.057, 14.11], [-4.092, 0.547, 14.082], [-0.597, -0.035, 14.135], [-4.668, 8.267, 14.956], [-3.672, 3.273, 14.972], [-10.721, 4.363, 14.978], [-9.786, -0.596, 15.028], [-7.206, 3.808, 14.991], [-6.133, -1.19, 14.959], [-2.234, 1.056, 15.903], [-3.226, 6.037, 15.863], [-8.316, -2.834, 15.9], [-9.296, 2.137, 15.889], [-6.726, 6.576, 15.895], [-5.746, 1.598, 15.882], [-4.312, -0.618, 16.791], [-5.3, 4.365, 16.77], [-2.741, 8.81, 16.768], [-1.793, 3.83, 16.791], [-8.825, 4.919, 16.776], [-7.83, -0.08, 16.764], [-4.831, 7.133, 17.666], [-3.857, 2.143, 17.68], [-1.316, 6.576, 17.661], [-0.323, 1.595, 17.685], [-7.381, 2.679, 17.663], [-8.34, 7.691, 17.678], [-2.41, -0.08, 18.579], [-3.416, 4.92, 18.581], [-10.442, 6.016, 18.568], [-9.481, 1.018, 18.566], [-6.927, 5.459, 18.564], [-5.938, 0.458, 18.566], [-1.954, 2.697, 19.463], [-2.943, 7.679, 19.444], [-8.033, -1.199, 19.472], [-9.014, 3.777, 19.436], [-6.448, 8.241, 19.455], [-5.488, 3.239, 19.451], [-4.041, 1.023, 20.36], [-5.07, 6.026, 20.381], [-0.491, 0.467, 20.388], [-1.526, 5.467, 20.358], [-8.536, 6.572, 20.393], [-7.56, 1.549, 20.326]]}, "structure_relaxed_in_r2scan": {"lattice_angstrom": [[-1.923, 9.993, 0.0], [-9.616, -3.331, 0.0], [2.433, -0.739, 38.438]], "species": ["Al", "Al", "Al", "Al", "Al", "Al", "Al", "Al", "Al", "Al", "Al", "Al", "Ta", "Ta", "Ta", "Ta", "Ta", "Ta", "Si", "Al", "Al", "Al", "Al", "Al", "Si", "Si", "Si", "Si", "Si", "Si", "Si", "Si", "Si", "Si", "Si", "Si", "Si", "Si", "Si", "Si", "Si", "Si", "Si", "Si", "Si", "Si", "Si", "Si", "Si", "Si", "Si", "Si", "Si", "Si", "Si", "Si", "Si", "Si", "Si", "Si", "Si", "Si", "Si", "Si", "Si", "Si", "Si", "Si", "Si", "Si", "Si", "Si", "Si", "Si", "Si", "Si", "Si", "Si", "Si", "Si", "Si", "Si", "Si", "Si", "Si", "Si", "Si", "Si", "Si", "Si", "Si", "Si", "Si", "Si", "Si", "Si", "Si", "Si", "Si", "Si", "Si", "Si", "Si", "Si", "Si", "Si", "Si", "Si", "Si", "Si", "Si", "Si", "Si", "Si", "Si", "Si", "Si", "Si", "Si", "Si", "Si", "Si", "Si", "Si", "Si", "Si", "Si", "Si", "Si", "Si", "Si", "Si", "Si", "Si", "Si", "Si", "Si", "Si", "Si", "Si", "Si", "Si", "Si", "Si", "Si", "Si", "Si", "Si", "Si", "Al", "Al", "Al", "Al", "Al", "Al", "Ta", "Ta", "Ta", "Ta", "Ta", "Ta", "Al", "Al", "Al", "Al", "Al", "Al", "Al", "Al", "Al", "Al", "Al", "Al", "Al", "Al", "Al", "Al", "Al", "Al", "Ta", "Ta", "Ta", "Ta", "Ta", "Ta", "Al", "Al", "Al", "Al", "Al", "Al", "Al", "Al", "Al", "Al", "Al", "Al", "Al", "Al", "Al", "Al", "Al", "Al", "Ta", "Ta", "Ta", "Ta", "Ta", "Ta", "Al", "Al", "Al", "Al", "Al", "Al"], "cartesian_positions_angstrom": [[-3.467, 8.953, -17.203], [-9.572, 5.041, -17.145], [-5.075, -0.469, -17.157], [-6.03, 4.528, -17.15], [-8.545, 0.054, -17.113], [-2.491, 3.946, -17.145], [-1.997, 6.71, -16.284], [-8.097, 2.856, -16.25], [-4.562, 2.324, -16.261], [-5.685, 7.322, -16.174], [-0.997, 1.709, -16.146], [-7.175, -2.142, -16.051], [-3.163, 0.013, -15.409], [-4.116, 5.094, -15.358], [-11.248, 6.043, -15.35], [-7.686, 5.572, -15.334], [-10.176, 1.163, -15.34], [-6.629, 0.662, -15.307], [-3.702, 7.709, -14.749], [-9.752, 3.847, -14.487], [-6.201, 3.363, -14.503], [-2.666, 2.842, -14.473], [-8.84, -1.142, -14.066], [-5.396, -1.604, -14.043], [-4.581, 1.191, -13.687], [-8.242, 1.632, -13.657], [-2.235, 5.286, -13.637], [-5.868, 5.744, -13.594], [-9.468, 6.166, -13.538], [-1.489, -0.369, -13.483], [-3.956, 2.126, -11.531], [-9.532, -1.15, -11.578], [-5.73, -1.224, -11.522], [-7.789, 2.183, -11.409], [-2.001, 5.545, -11.349], [-9.61, 5.603, -11.283], [-5.799, 5.605, -11.288], [-3.78, 8.962, -11.285], [-1.918, 3.241, -10.786], [-5.811, 3.316, -10.689], [-7.648, -0.067, -10.661], [-9.666, 3.331, -10.615], [-3.882, -0.054, -10.599], [-3.863, 6.708, -10.564], [-9.578, -3.258, -10.497], [-7.703, 6.675, -10.47], [-1.94, 3.295, -8.355], [-5.783, 3.323, -8.295], [-7.679, -0.003, -8.286], [-9.636, 3.326, -8.251], [-3.864, -0.006, -8.239], [-3.848, 6.678, -8.22], [-9.6, -3.3, -8.175], [-7.69, 6.66, -8.156], [-9.632, 1.086, -7.504], [-3.844, 4.429, -7.499], [-5.778, 1.114, -7.466], [-7.699, 4.42, -7.46], [-1.939, 1.113, -7.461], [-1.921, 7.783, -7.45], [-5.766, 7.777, -7.436], [-7.681, -2.197, -7.429], [-7.693, -2.221, -5.104], [-9.616, 1.11, -5.104], [-5.77, 7.773, -5.104], [-5.77, 1.11, -5.104], [-7.693, 4.442, -5.104], [-1.923, 7.773, -5.104], [-1.923, 1.11, -5.104], [-3.846, 4.442, -5.104], [-5.77, -1.11, -4.318], [-7.693, 2.221, -4.318], [-3.846, 8.883, -4.318], [-3.846, 2.221, -4.318], [-5.77, 5.552, -4.318], [-9.616, 5.552, -4.318], [-9.616, -1.11, -4.318], [-1.923, 5.552, -4.318], [-5.77, -1.11, -1.963], [-7.693, 2.221, -1.963], [-3.846, 8.883, -1.963], [-3.846, 2.221, -1.963], [-5.77, 5.552, -1.963], [-9.616, 5.552, -1.963], [-9.616, -1.11, -1.963], [-1.923, 5.552, -1.963], [-3.846, 0.0, -1.178], [-5.77, 3.331, -1.178], [-1.923, 9.993, -1.178], [-1.923, 3.331, -1.178], [-3.846, 6.662, -1.178], [-7.693, 6.662, -1.178], [-7.693, 0.0, -1.178], [-9.616, 3.331, -1.178], [-3.846, 0.0, 1.178], [-5.77, 3.331, 1.178], [-1.923, 9.993, 1.178], [-1.923, 3.331, 1.178], [-3.846, 6.662, 1.178], [-7.693, 6.662, 1.178], [-7.693, 0.0, 1.178], [-9.616, 3.331, 1.178], [-1.923, 1.11, 1.963], [-3.846, 4.442, 1.963], [-7.693, -2.221, 1.963], [-9.616, 1.11, 1.963], [-1.923, 7.773, 1.963], [-5.77, 7.773, 1.963], [-5.77, 1.11, 1.963], [-7.693, 4.442, 1.963], [-1.923, 1.11, 4.318], [-3.846, 4.442, 4.318], [-7.693, -2.221, 4.318], [-9.616, 1.11, 4.318], [-1.923, 7.773, 4.318], [-5.77, 7.773, 4.318], [-5.77, 1.11, 4.318], [-7.693, 4.442, 4.318], [-9.616, -1.11, 5.104], [-1.923, 5.552, 5.104], [-5.77, -1.11, 5.104], [-7.693, 2.221, 5.104], [-9.616, 5.552, 5.104], [-3.846, 8.883, 5.104], [-3.846, 2.221, 5.104], [-5.77, 5.552, 5.104], [-5.798, -1.112, 7.409], [-3.901, 8.872, 7.412], [-5.69, 5.556, 7.39], [-9.633, -1.152, 7.475], [-9.641, 5.55, 7.47], [-3.838, 2.191, 7.522], [-7.664, 2.234, 7.526], [-1.897, 5.599, 7.546], [-7.642, 6.637, 8.087], [-7.718, -0.033, 8.241], [-1.9, 3.332, 8.27], [-2.002, 9.916, 8.28], [-3.909, -0.075, 8.288], [-5.71, 3.381, 8.297], [-3.836, 6.715, 8.32], [-9.541, 3.388, 8.379], [-6.725, 6.59, 10.211], [-2.521, 8.983, 10.416], [-4.288, -0.831, 10.524], [-5.403, 4.107, 10.542], [-7.827, -0.362, 10.542], [-1.804, 3.576, 10.598], [-9.124, 4.222, 10.636], [-4.292, 6.949, 10.831], [-1.449, 6.058, 11.439], [-8.736, 7.384, 11.35], [-3.943, 1.7, 11.437], [-7.44, 2.189, 11.424], [-0.188, 1.255, 11.379], [-7.114, 4.954, 12.238], [-3.531, 4.425, 12.285], [-2.398, -0.492, 12.281], [-9.551, 0.538, 12.342], [-5.988, 0.017, 12.365], [-10.504, 5.496, 12.389], [-6.451, 7.738, 13.007], [-5.596, 2.73, 13.21], [-2.001, 2.19, 13.154], [-9.114, 3.225, 13.23], [-3.077, 7.194, 13.204], [-8.127, -1.642, 13.349], [-5.169, 5.518, 14.07], [-8.594, 6.157, 14.096], [-1.592, 4.967, 14.119], [-7.648, 1.072, 14.151], [-4.08, 0.561, 14.118], [-0.6, -0.026, 14.154], [-4.669, 8.277, 14.996], [-3.668, 3.272, 14.998], [-10.725, 4.367, 15.001], [-9.796, -0.594, 15.057], [-7.218, 3.823, 15.021], [-6.132, -1.172, 15.002], [-2.232, 1.064, 15.949], [-3.234, 6.043, 15.884], [-8.314, -2.83, 15.929], [-9.296, 2.154, 15.932], [-6.728, 6.593, 15.929], [-5.75, 1.614, 15.921], [-4.312, -0.602, 16.824], [-5.3, 4.371, 16.79], [-2.74, 8.822, 16.801], [-1.791, 3.838, 16.818], [-8.83, 4.928, 16.802], [-7.832, -0.067, 16.792], [-4.829, 7.151, 17.7], [-3.866, 2.156, 17.715], [-1.324, 6.591, 17.694], [-0.316, 1.608, 17.72], [-7.383, 2.699, 17.705], [-8.341, 7.704, 17.714], [-2.417, -0.067, 18.617], [-3.422, 4.924, 18.615], [-10.436, 6.024, 18.61], [-9.482, 1.023, 18.609], [-6.926, 5.463, 18.604], [-5.945, 0.469, 18.61], [-1.963, 2.706, 19.487], [-2.943, 7.693, 19.486], [-8.026, -1.196, 19.525], [-9.017, 3.784, 19.479], [-6.447, 8.247, 19.502], [-5.491, 3.249, 19.5], [-4.049, 1.037, 20.4], [-5.068, 6.037, 20.413], [-0.502, 0.486, 20.414], [-1.524, 5.478, 20.388], [-8.515, 6.579, 20.419], [-7.565, 1.557, 20.377]]}}, {"contact_face": "(101)", "contact_strains_percent": [-1.8, -6.2], "area_angstrom2": 115.3, "formula": "Al76Si125Ta28", "electron_barrier_eV": 0.49, "hole_barrier_eV": 0.62, "interface_energy_J_per_m2": 1.27, "k_mesh": [4, 2, 1], "largest_force_eV_per_angstrom": 0.077, "relaxation_settled": true, "thickest_mixed_layer_angstrom": 0.9, "contact_atoms": 104, "contact_atoms_over_3.6_angstrom_from_the_semiconductors": 62, "structure_from_the_learned_potential": {"lattice_angstrom": [[-1.923, 9.993, 0.0], [-11.539, 0.0, 0.0], [-3.358, -1.622, 35.433]], "species": ["Al", "Al", "Al", "Al", "Al", "Al", "Al", "Al", "Al", "Al", "Al", "Al", "Al", "Al", "Ta", "Ta", "Ta", "Ta", "Ta", "Ta", "Ta", "Al", "Al", "Al", "Al", "Al", "Al", "Al", "Si", "Si", "Si", "Si", "Si", "Si", "Si", "Si", "Si", "Si", "Si", "Si", "Si", "Si", "Si", "Si", "Si", "Si", "Si", "Si", "Si", "Si", "Si", "Si", "Si", "Si", "Si", "Si", "Si", "Si", "Si", "Si", "Si", "Si", "Si", "Si", "Si", "Si", "Si", "Si", "Si", "Si", "Si", "Si", "Si", "Si", "Si", "Si", "Si", "Si", "Si", "Si", "Si", "Si", "Si", "Si", "Si", "Si", "Si", "Si", "Si", "Si", "Si", "Si", "Si", "Si", "Si", "Si", "Si", "Si", "Si", "Si", "Si", "Si", "Si", "Si", "Si", "Si", "Si", "Si", "Si", "Si", "Si", "Si", "Si", "Si", "Si", "Si", "Si", "Si", "Si", "Si", "Si", "Si", "Si", "Si", "Si", "Si", "Si", "Si", "Si", "Si", "Si", "Si", "Si", "Si", "Si", "Si", "Si", "Si", "Si", "Si", "Si", "Si", "Si", "Si", "Si", "Si", "Si", "Si", "Si", "Si", "Si", "Si", "Al", "Al", "Al", "Al", "Al", "Al", "Si", "Ta", "Ta", "Ta", "Ta", "Ta", "Ta", "Ta", "Al", "Al", "Al", "Al", "Al", "Al", "Al", "Al", "Al", "Al", "Al", "Al", "Al", "Al", "Al", "Al", "Al", "Al", "Al", "Al", "Al", "Ta", "Ta", "Ta", "Ta", "Ta", "Ta", "Ta", "Al", "Al", "Al", "Al", "Al", "Al", "Al", "Al", "Al", "Al", "Al", "Al", "Al", "Al", "Al", "Al", "Al", "Al", "Al", "Al", "Al", "Ta", "Ta", "Ta", "Ta", "Ta", "Ta", "Ta", "Al", "Al", "Al", "Al", "Al", "Al", "Al"], "cartesian_positions_angstrom": [[-3.638, 6.078, -14.135], [-1.451, 3.258, -14.089], [-10.78, 0.38, -14.111], [-10.501, 7.496, -14.098], [-5.814, 8.964, -14.1], [-8.295, 4.617, -14.088], [-6.091, 1.743, -14.065], [-3.232, 8.69, -13.296], [-5.713, 4.362, -13.208], [-10.409, 2.97, -13.201], [-7.95, 7.2, -13.21], [-12.612, 5.85, -13.176], [-8.188, 0.096, -13.179], [-3.592, 1.591, -13.046], [-5.366, 7.019, -12.378], [-0.961, 1.346, -12.334], [-12.212, 8.468, -12.325], [-10.019, 5.559, -12.309], [-3.16, 4.266, -12.293], [-7.788, 2.694, -12.263], [-7.504, 9.792, -12.236], [-9.888, 1.114, -11.426], [-12.088, 3.966, -11.398], [-9.62, 8.214, -11.4], [-4.732, 9.44, -11.361], [-2.694, 6.965, -11.374], [-7.389, 5.281, -11.371], [-5.354, 3.144, -10.816], [-7.049, 7.753, -10.622], [-9.416, 3.745, -10.588], [-11.506, 6.716, -10.581], [-2.155, 9.657, -10.542], [-7.12, 0.884, -10.527], [-2.536, 2.513, -10.522], [-4.478, 5.602, -10.444], [-4.421, 0.858, -10.169], [-7.67, 6.79, -8.421], [-5.742, 3.364, -8.305], [-7.688, 0.116, -8.317], [-3.87, 6.537, -8.307], [-1.958, 3.235, -8.294], [-9.612, 3.395, -8.27], [-11.547, 6.66, -8.246], [-1.944, 9.93, -8.228], [-5.793, 10.006, -8.086], [-7.663, 4.522, -7.532], [-9.611, 7.84, -7.537], [-9.639, 1.142, -7.502], [-11.573, 4.425, -7.5], [-5.743, 7.739, -7.474], [-1.953, 7.714, -7.472], [-3.826, 4.375, -7.417], [-5.799, 1.171, -7.397], [-1.901, 1.077, -7.413], [-7.693, 4.442, -5.104], [-9.616, 7.773, -5.104], [-9.616, 1.11, -5.104], [-3.846, 4.442, -5.104], [-5.77, 7.773, -5.104], [-5.77, 1.11, -5.104], [-11.539, 4.442, -5.104], [-1.923, 7.773, -5.104], [-1.923, 1.11, -5.104], [-5.77, 5.552, -4.318], [-7.693, 8.883, -4.318], [-7.693, 2.221, -4.318], [-1.923, 5.552, -4.318], [-3.846, 8.883, -4.318], [-3.846, 2.221, -4.318], [-9.616, 5.552, -4.318], [-11.539, 8.883, -4.318], [-11.539, 2.221, -4.318], [-5.77, 5.552, -1.963], [-7.693, 8.883, -1.963], [-7.693, 2.221, -1.963], [-1.923, 5.552, -1.963], [-3.846, 8.883, -1.963], [-3.846, 2.221, -1.963], [-9.616, 5.552, -1.963], [-11.539, 8.883, -1.963], [-11.539, 2.221, -1.963], [-3.846, 6.662, -1.178], [-5.77, 9.993, -1.178], [-5.77, 3.331, -1.178], [-11.539, 6.662, -1.178], [-1.923, 9.993, -1.178], [-1.923, 3.331, -1.178], [-7.693, 6.662, -1.178], [-9.616, 9.993, -1.178], [-9.616, 3.331, -1.178], [-3.846, 6.662, 1.178], [-5.77, 9.993, 1.178], [-5.77, 3.331, 1.178], [-11.539, 6.662, 1.178], [-1.923, 9.993, 1.178], [-1.923, 3.331, 1.178], [-7.693, 6.662, 1.178], [-9.616, 9.993, 1.178], [-9.616, 3.331, 1.178], [-1.923, 7.773, 1.963], [-1.923, 1.11, 1.963], [-3.846, 4.442, 1.963], [-9.616, 7.773, 1.963], [-9.616, 1.11, 1.963], [-11.539, 4.442, 1.963], [-5.77, 7.773, 1.963], [-5.77, 1.11, 1.963], [-7.693, 4.442, 1.963], [-1.923, 7.773, 4.318], [-1.923, 1.11, 4.318], [-3.846, 4.442, 4.318], [-9.616, 7.773, 4.318], [-9.616, 1.11, 4.318], [-11.539, 4.442, 4.318], [-5.77, 7.773, 4.318], [-5.77, 1.11, 4.318], [-7.693, 4.442, 4.318], [-11.539, 8.883, 5.104], [-11.539, 2.221, 5.104], [-1.923, 5.552, 5.104], [-7.693, 8.883, 5.104], [-7.693, 2.221, 5.104], [-9.616, 5.552, 5.104], [-3.846, 8.883, 5.104], [-3.846, 2.221, 5.104], [-5.77, 5.552, 5.104], [-11.562, 2.295, 7.408], [-1.941, 5.587, 7.422], [-9.591, 5.487, 7.398], [-3.831, 8.937, 7.467], [-11.563, 8.911, 7.466], [-3.813, 2.24, 7.503], [-5.755, 5.522, 7.506], [-7.715, 2.14, 7.529], [-7.706, 8.819, 7.544], [-11.513, 6.649, 8.114], [-3.829, 6.725, 8.234], [-11.53, 0.123, 8.24], [-3.843, 0.006, 8.253], [-5.774, 3.27, 8.276], [-9.639, 3.288, 8.289], [-1.887, 3.431, 8.31], [-7.707, 6.547, 8.321], [-9.649, 9.868, 8.419], [-10.91, 5.803, 10.198], [-11.118, 0.93, 10.419], [-8.32, 5.792, 10.53], [-3.64, 7.004, 10.548], [-1.306, 4.174, 10.54], [-5.834, 9.973, 10.586], [-5.97, 2.965, 10.604], [-10.288, 8.949, 10.628], [-10.06, 3.436, 10.779], [-7.976, 1.413, 11.409], [-7.692, 8.488, 11.413], [-3.318, 2.76, 11.407], [-12.538, 7.215, 11.386], [-5.506, 5.593, 11.438], [-3.076, 9.838, 11.707], [-9.798, 6.926, 12.275], [-7.605, 4.016, 12.28], [-5.053, 8.271, 12.336], [-0.704, 2.43, 12.328], [-5.362, 1.154, 12.334], [-2.875, 5.373, 12.351], [-11.973, 9.68, 12.389], [-11.779, 5.123, 13.081], [-7.185, 6.618, 13.194], [-9.353, 9.504, 13.239], [-4.974, 3.749, 13.23], [-9.672, 2.355, 13.223], [-2.808, 0.912, 13.256], [-2.502, 7.987, 13.33], [-9.285, 4.972, 14.092], [-6.793, 9.214, 14.125], [-7.084, 2.101, 14.117], [-4.594, 6.342, 14.132], [-11.476, 7.755, 14.134], [-2.388, 3.475, 14.126], [-0.193, 0.643, 14.194], [-11.357, 3.284, 15.014], [-1.962, 6.056, 15.019], [-6.685, 4.705, 15.021], [-4.217, 8.978, 15.068], [-8.873, 7.566, 15.038], [-4.495, 1.846, 15.047], [-9.145, 0.415, 15.034], [-1.907, 1.599, 15.944], [-4.093, 4.448, 15.932], [-8.777, 3.044, 15.915], [-6.294, 7.314, 15.928], [-10.95, 5.883, 15.945], [-6.567, 0.187, 15.933], [-13.161, 8.721, 15.945], [-10.858, 1.366, 16.83], [-1.503, 4.202, 16.836], [-6.194, 2.804, 16.824], [-3.701, 7.058, 16.822], [-8.375, 5.648, 16.824], [-5.914, 9.933, 16.838], [-10.577, 8.502, 16.833], [-10.457, 3.97, 17.742], [-12.66, 6.819, 17.736], [-5.792, 5.41, 17.727], [-3.326, 9.681, 17.739], [-7.992, 8.268, 17.731], [-3.601, 2.55, 17.735], [-8.276, 1.128, 17.724], [-1.016, 2.293, 18.647], [-3.208, 5.151, 18.625], [-7.885, 3.727, 18.639], [-5.419, 8.027, 18.643], [-10.08, 6.582, 18.626], [-5.697, 0.888, 18.629], [-12.284, 9.434, 18.636], [-3.114, 0.649, 19.531], [-5.305, 3.497, 19.516], [-9.971, 2.046, 19.541], [-7.502, 6.359, 19.52], [-12.178, 4.905, 19.527], [-9.714, 9.201, 19.511], [-2.828, 7.77, 19.53], [-0.515, 0.387, 20.435], [-2.727, 3.26, 20.436], [-7.383, 1.806, 20.45], [-4.899, 6.102, 20.397], [-9.595, 4.679, 20.426], [-7.156, 9.023, 20.452], [-11.78, 7.516, 20.419]]}, "structure_relaxed_in_r2scan": {"lattice_angstrom": [[-1.923, 9.993, 0.0], [-11.539, 0.0, 0.0], [-3.376, -1.623, 35.51]], "species": ["Al", "Al", "Al", "Al", "Al", "Al", "Al", "Al", "Al", "Al", "Al", "Al", "Al", "Al", "Ta", "Ta", "Ta", "Ta", "Ta", "Ta", "Ta", "Al", "Al", "Al", "Al", "Al", "Al", "Al", "Si", "Si", "Si", "Si", "Si", "Si", "Si", "Si", "Si", "Si", "Si", "Si", "Si", "Si", "Si", "Si", "Si", "Si", "Si", "Si", "Si", "Si", "Si", "Si", "Si", "Si", "Si", "Si", "Si", "Si", "Si", "Si", "Si", "Si", "Si", "Si", "Si", "Si", "Si", "Si", "Si", "Si", "Si", "Si", "Si", "Si", "Si", "Si", "Si", "Si", "Si", "Si", "Si", "Si", "Si", "Si", "Si", "Si", "Si", "Si", "Si", "Si", "Si", "Si", "Si", "Si", "Si", "Si", "Si", "Si", "Si", "Si", "Si", "Si", "Si", "Si", "Si", "Si", "Si", "Si", "Si", "Si", "Si", "Si", "Si", "Si", "Si", "Si", "Si", "Si", "Si", "Si", "Si", "Si", "Si", "Si", "Si", "Si", "Si", "Si", "Si", "Si", "Si", "Si", "Si", "Si", "Si", "Si", "Si", "Si", "Si", "Si", "Si", "Si", "Si", "Si", "Si", "Si", "Si", "Si", "Si", "Si", "Si", "Si", "Al", "Al", "Al", "Al", "Al", "Al", "Si", "Ta", "Ta", "Ta", "Ta", "Ta", "Ta", "Ta", "Al", "Al", "Al", "Al", "Al", "Al", "Al", "Al", "Al", "Al", "Al", "Al", "Al", "Al", "Al", "Al", "Al", "Al", "Al", "Al", "Al", "Ta", "Ta", "Ta", "Ta", "Ta", "Ta", "Ta", "Al", "Al", "Al", "Al", "Al", "Al", "Al", "Al", "Al", "Al", "Al", "Al", "Al", "Al", "Al", "Al", "Al", "Al", "Al", "Al", "Al", "Ta", "Ta", "Ta", "Ta", "Ta", "Ta", "Ta", "Al", "Al", "Al", "Al", "Al", "Al", "Al"], "cartesian_positions_angstrom": [[-3.636, 6.076, -14.172], [-1.444, 3.262, -14.14], [-10.778, 0.375, -14.164], [-10.497, 7.488, -14.142], [-5.796, 8.968, -14.127], [-8.297, 4.616, -14.129], [-6.078, 1.733, -14.097], [-3.234, 8.695, -13.325], [-5.702, 4.343, -13.226], [-10.402, 2.955, -13.222], [-7.958, 7.194, -13.228], [-12.624, 5.859, -13.186], [-8.201, 0.082, -13.219], [-3.577, 1.602, -13.048], [-5.365, 7.011, -12.388], [-0.952, 1.359, -12.37], [-12.207, 8.463, -12.354], [-10.019, 5.559, -12.319], [-3.15, 4.276, -12.302], [-7.782, 2.673, -12.283], [-7.5, 9.766, -12.265], [-9.906, 1.07, -11.452], [-12.08, 3.945, -11.441], [-9.619, 8.234, -11.412], [-4.702, 9.463, -11.356], [-2.724, 7.003, -11.375], [-7.401, 5.247, -11.406], [-5.333, 3.129, -10.856], [-7.085, 7.686, -10.634], [-9.41, 3.733, -10.599], [-11.505, 6.74, -10.583], [-2.214, 9.604, -10.529], [-7.07, 0.896, -10.518], [-2.511, 2.487, -10.525], [-4.498, 5.6, -10.408], [-4.451, 0.838, -10.171], [-7.667, 6.785, -8.408], [-5.72, 3.37, -8.312], [-7.668, 0.112, -8.325], [-3.868, 6.553, -8.298], [-1.958, 3.235, -8.303], [-9.616, 3.394, -8.282], [-11.552, 6.668, -8.252], [-1.931, 9.946, -8.244], [-5.802, 10.024, -8.074], [-7.651, 4.512, -7.548], [-9.604, 7.835, -7.54], [-9.622, 1.14, -7.507], [-11.573, 4.427, -7.505], [-5.749, 7.749, -7.468], [-1.951, 7.733, -7.47], [-3.821, 4.392, -7.412], [-5.799, 1.187, -7.383], [-1.897, 1.086, -7.411], [-7.693, 4.442, -5.104], [-9.616, 7.773, -5.104], [-9.616, 1.11, -5.104], [-3.846, 4.442, -5.104], [-5.77, 7.773, -5.104], [-5.77, 1.11, -5.104], [-11.539, 4.442, -5.104], [-1.923, 7.773, -5.104], [-1.923, 1.11, -5.104], [-5.77, 5.552, -4.318], [-7.693, 8.883, -4.318], [-7.693, 2.221, -4.318], [-1.923, 5.552, -4.318], [-3.846, 8.883, -4.318], [-3.846, 2.221, -4.318], [-9.616, 5.552, -4.318], [-11.539, 8.883, -4.318], [-11.539, 2.221, -4.318], [-5.77, 5.552, -1.963], [-7.693, 8.883, -1.963], [-7.693, 2.221, -1.963], [-1.923, 5.552, -1.963], [-3.846, 8.883, -1.963], [-3.846, 2.221, -1.963], [-9.616, 5.552, -1.963], [-11.539, 8.883, -1.963], [-11.539, 2.221, -1.963], [-3.846, 6.662, -1.178], [-5.77, 9.993, -1.178], [-5.77, 3.331, -1.178], [-11.539, 6.662, -1.178], [-1.923, 9.993, -1.178], [-1.923, 3.331, -1.178], [-7.693, 6.662, -1.178], [-9.616, 9.993, -1.178], [-9.616, 3.331, -1.178], [-3.846, 6.662, 1.178], [-5.77, 9.993, 1.178], [-5.77, 3.331, 1.178], [-11.539, 6.662, 1.178], [-1.923, 9.993, 1.178], [-1.923, 3.331, 1.178], [-7.693, 6.662, 1.178], [-9.616, 9.993, 1.178], [-9.616, 3.331, 1.178], [-1.923, 7.773, 1.963], [-1.923, 1.11, 1.963], [-3.846, 4.442, 1.963], [-9.616, 7.773, 1.963], [-9.616, 1.11, 1.963], [-11.539, 4.442, 1.963], [-5.77, 7.773, 1.963], [-5.77, 1.11, 1.963], [-7.693, 4.442, 1.963], [-1.923, 7.773, 4.318], [-1.923, 1.11, 4.318], [-3.846, 4.442, 4.318], [-9.616, 7.773, 4.318], [-9.616, 1.11, 4.318], [-11.539, 4.442, 4.318], [-5.77, 7.773, 4.318], [-5.77, 1.11, 4.318], [-7.693, 4.442, 4.318], [-11.539, 8.883, 5.104], [-11.539, 2.221, 5.104], [-1.923, 5.552, 5.104], [-7.693, 8.883, 5.104], [-7.693, 2.221, 5.104], [-9.616, 5.552, 5.104], [-3.846, 8.883, 5.104], [-3.846, 2.221, 5.104], [-5.77, 5.552, 5.104], [-11.561, 2.275, 7.399], [-1.937, 5.579, 7.418], [-9.581, 5.468, 7.39], [-3.832, 8.922, 7.466], [-11.549, 8.901, 7.464], [-3.808, 2.244, 7.507], [-5.767, 5.524, 7.51], [-7.72, 2.141, 7.532], [-7.708, 8.814, 7.534], [-11.499, 6.633, 8.1], [-3.834, 6.712, 8.239], [-11.527, 0.102, 8.232], [-3.845, 0.002, 8.24], [-5.77, 3.273, 8.28], [-9.652, 3.266, 8.287], [-1.876, 3.43, 8.316], [-7.717, 6.552, 8.337], [-9.636, 9.871, 8.407], [-10.844, 5.835, 10.189], [-11.095, 0.944, 10.396], [-8.37, 5.764, 10.517], [-3.628, 7.026, 10.533], [-1.312, 4.212, 10.539], [-5.871, 9.929, 10.558], [-5.986, 2.966, 10.598], [-10.236, 9.016, 10.642], [-10.051, 3.463, 10.786], [-7.959, 1.451, 11.43], [-7.687, 8.459, 11.428], [-3.314, 2.797, 11.452], [-12.518, 7.173, 11.404], [-5.504, 5.635, 11.469], [-3.054, 9.832, 11.735], [-9.78, 6.952, 12.307], [-7.603, 4.031, 12.293], [-5.049, 8.277, 12.343], [-0.709, 2.414, 12.318], [-5.346, 1.156, 12.326], [-2.873, 5.371, 12.364], [-11.983, 9.685, 12.375], [-11.781, 5.105, 13.082], [-7.176, 6.633, 13.232], [-9.347, 9.511, 13.243], [-4.975, 3.765, 13.241], [-9.685, 2.376, 13.226], [-2.797, 0.908, 13.264], [-2.5, 7.99, 13.339], [-9.29, 4.988, 14.116], [-6.798, 9.214, 14.146], [-7.084, 2.094, 14.132], [-4.601, 6.351, 14.16], [-11.482, 7.76, 14.15], [-2.384, 3.479, 14.159], [-0.174, 0.658, 14.217], [-11.358, 3.297, 15.054], [-1.962, 6.064, 15.058], [-6.683, 4.713, 15.057], [-4.212, 8.988, 15.094], [-8.876, 7.577, 15.065], [-4.487, 1.857, 15.078], [-9.141, 0.428, 15.056], [-1.898, 1.604, 15.976], [-4.096, 4.458, 15.964], [-8.775, 3.05, 15.929], [-6.299, 7.321, 15.966], [-10.954, 5.888, 15.978], [-6.567, 0.194, 15.964], [-13.158, 8.728, 15.97], [-10.859, 1.366, 16.854], [-1.508, 4.204, 16.868], [-6.198, 2.805, 16.85], [-3.708, 7.062, 16.844], [-8.384, 5.654, 16.851], [-5.915, 9.934, 16.857], [-10.582, 8.504, 16.859], [-10.46, 3.969, 17.775], [-12.667, 6.821, 17.764], [-5.803, 5.415, 17.759], [-3.33, 9.679, 17.766], [-8.0, 8.272, 17.765], [-3.605, 2.551, 17.762], [-8.284, 1.13, 17.754], [-1.02, 2.297, 18.684], [-3.217, 5.156, 18.666], [-7.893, 3.731, 18.682], [-5.424, 8.03, 18.681], [-10.087, 6.585, 18.669], [-5.701, 0.894, 18.661], [-12.285, 9.434, 18.677], [-3.116, 0.646, 19.56], [-5.315, 3.497, 19.542], [-9.978, 2.04, 19.589], [-7.514, 6.36, 19.557], [-12.182, 4.905, 19.562], [-9.716, 9.201, 19.552], [-2.832, 7.768, 19.563], [-0.526, 0.381, 20.47], [-2.742, 3.253, 20.47], [-7.391, 1.8, 20.482], [-4.914, 6.096, 20.435], [-9.607, 4.672, 20.476], [-7.165, 9.026, 20.478], [-11.79, 7.512, 20.462]]}}, {"contact_face": "(112)", "contact_strains_percent": [6.4, -0.9], "area_angstrom2": 115.3, "formula": "Al72Si144Ta24", "electron_barrier_eV": 0.71, "hole_barrier_eV": 0.41, "interface_energy_J_per_m2": 1.27, "k_mesh": [4, 4, 1], "largest_force_eV_per_angstrom": 0.114, "relaxation_settled": true, "thickest_mixed_layer_angstrom": 0.0, "contact_atoms": 96, "contact_atoms_over_3.6_angstrom_from_the_semiconductors": 64, "structure_from_the_learned_potential": {"lattice_angstrom": [[11.539, 0.0, 0.0], [-5.77, 9.993, 0.0], [0.93, 1.921, 38.869]], "species": ["Al", "Al", "Al", "Al", "Al", "Al", "Al", "Al", "Al", "Al", "Al", "Al", "Ta", "Ta", "Ta", "Ta", "Ta", "Al", "Al", "Al", "Al", "Al", "Al", "Al", "Al", "Al", "Ta", "Al", "Ta", "Al", "Ta", "Al", "Si", "Si", "Si", "Si", "Si", "Si", "Si", "Si", "Si", "Si", "Si", "Si", "Si", "Si", "Si", "Si", "Si", "Si", "Si", "Si", "Si", "Si", "Si", "Si", "Si", "Si", "Si", "Si", "Si", "Si", "Si", "Si", "Si", "Si", "Si", "Si", "Si", "Si", "Si", "Si", "Si", "Si", "Si", "Si", "Si", "Si", "Si", "Si", "Si", "Si", "Si", "Si", "Si", "Si", "Si", "Si", "Si", "Si", "Si", "Si", "Si", "Si", "Si", "Si", "Si", "Si", "Si", "Si", "Si", "Si", "Si", "Si", "Si", "Si", "Si", "Si", "Si", "Si", "Si", "Si", "Si", "Si", "Si", "Si", "Si", "Si", "Si", "Si", "Si", "Si", "Si", "Si", "Si", "Si", "Si", "Si", "Si", "Si", "Si", "Si", "Si", "Si", "Si", "Si", "Si", "Si", "Si", "Si", "Si", "Si", "Si", "Si", "Si", "Si", "Si", "Si", "Si", "Si", "Si", "Si", "Si", "Si", "Si", "Si", "Si", "Si", "Si", "Si", "Si", "Si", "Si", "Si", "Si", "Si", "Si", "Si", "Si", "Si", "Si", "Si", "Si", "Si", "Si", "Si", "Al", "Ta", "Al", "Ta", "Al", "Al", "Ta", "Al", "Al", "Al", "Al", "Al", "Al", "Al", "Al", "Ta", "Ta", "Ta", "Ta", "Ta", "Al", "Al", "Al", "Al", "Al", "Al", "Al", "Al", "Al", "Al", "Al", "Al", "Al", "Al", "Al", "Al", "Ta", "Ta", "Ta", "Ta", "Al", "Al", "Al", "Al", "Al", "Al", "Al", "Al", "Al", "Al", "Al", "Al", "Ta", "Ta", "Ta", "Ta", "Al", "Al", "Al", "Al", "Al", "Al", "Al", "Al"], "cartesian_positions_angstrom": [[2.088, 0.214, -16.149], [-2.229, 7.68, -16.1], [6.397, 7.666, -16.092], [9.294, 2.695, -16.039], [7.858, 0.173, -16.056], [0.657, 7.7, -16.023], [7.863, 5.172, -16.048], [6.426, 2.694, -16.027], [3.52, 7.69, -16.009], [0.643, 2.704, -15.997], [2.096, 5.169, -15.993], [3.55, 2.705, -15.985], [10.741, 0.195, -16.016], [4.972, 0.198, -16.009], [4.957, 5.169, -15.987], [-0.772, 5.182, -15.982], [-3.704, 8.746, -14.0], [9.244, 1.237, -13.851], [-2.304, 6.284, -13.82], [3.442, 1.149, -13.817], [6.501, 1.262, -13.825], [0.722, 1.149, -13.805], [0.727, 6.239, -13.79], [6.466, 6.266, -13.788], [3.487, 6.22, -13.761], [-0.884, 8.681, -13.731], [7.9, 3.712, -13.8], [5.035, 8.674, -13.719], [2.095, 8.784, -13.749], [-0.822, 3.718, -13.626], [2.094, 3.743, -13.637], [5.042, 3.819, -13.523], [3.878, 2.266, -11.497], [1.942, 5.49, -11.491], [0.053, 2.225, -11.489], [3.786, 8.883, -11.468], [7.68, 2.386, -11.471], [-3.802, 8.841, -11.474], [0.127, 8.854, -11.436], [-1.977, 5.494, -11.438], [5.744, 5.581, -11.42], [7.719, 0.126, -10.699], [-1.873, 9.984, -10.676], [0.001, 6.612, -10.658], [-5.741, 9.962, -10.663], [1.953, 3.306, -10.618], [-1.882, 3.311, -10.58], [3.809, 6.678, -10.591], [5.761, 3.386, -10.547], [7.687, 6.661, -10.545], [1.935, 10.017, -8.293], [-1.886, 10.003, -8.285], [0.005, 6.644, -8.276], [5.761, 9.997, -8.278], [1.937, 3.319, -8.239], [3.834, 6.665, -8.236], [-1.897, 3.325, -8.22], [7.695, 6.655, -8.208], [5.754, 3.341, -8.202], [1.937, 1.089, -7.482], [1.913, 7.791, -7.479], [-1.908, 7.776, -7.474], [5.784, 1.112, -7.46], [9.624, 1.104, -7.459], [5.766, 7.776, -7.465], [0.021, 4.44, -7.456], [7.703, 4.435, -7.454], [3.837, 4.452, -7.447], [7.693, 4.442, -5.104], [5.77, 7.773, -5.104], [9.616, 1.11, -5.104], [0.0, 4.442, -5.104], [-1.923, 7.773, -5.104], [1.923, 1.11, -5.104], [3.846, 4.442, -5.104], [1.923, 7.773, -5.104], [5.77, 1.11, -5.104], [-1.923, 5.552, -4.318], [-3.846, 8.883, -4.318], [0.0, 2.221, -4.318], [1.923, 5.552, -4.318], [0.0, 8.883, -4.318], [3.846, 2.221, -4.318], [5.77, 5.552, -4.318], [3.846, 8.883, -4.318], [7.693, 2.221, -4.318], [-1.923, 5.552, -1.963], [-3.846, 8.883, -1.963], [0.0, 2.221, -1.963], [1.923, 5.552, -1.963], [0.0, 8.883, -1.963], [3.846, 2.221, -1.963], [5.77, 5.552, -1.963], [3.846, 8.883, -1.963], [7.693, 2.221, -1.963], [0.0, 6.662, -1.178], [-1.923, 9.993, -1.178], [1.923, 3.331, -1.178], [3.846, 6.662, -1.178], [1.923, 9.993, -1.178], [5.77, 3.331, -1.178], [-3.846, 6.662, -1.178], [0.0, 0.0, -1.178], [-1.923, 3.331, -1.178], [0.0, 6.662, 1.178], [-1.923, 9.993, 1.178], [1.923, 3.331, 1.178], [3.846, 6.662, 1.178], [1.923, 9.993, 1.178], [5.77, 3.331, 1.178], [-3.846, 6.662, 1.178], [5.77, 9.993, 1.178], [-1.923, 3.331, 1.178], [1.923, 7.773, 1.963], [5.77, 1.11, 1.963], [3.846, 4.442, 1.963], [5.77, 7.773, 1.963], [9.616, 1.11, 1.963], [7.693, 4.442, 1.963], [-1.923, 7.773, 1.963], [1.923, 1.11, 1.963], [0.0, 4.442, 1.963], [1.923, 7.773, 4.318], [5.77, 1.11, 4.318], [3.846, 4.442, 4.318], [5.77, 7.773, 4.318], [9.616, 1.11, 4.318], [7.693, 4.442, 4.318], [-1.923, 7.773, 4.318], [1.923, 1.11, 4.318], [0.0, 4.442, 4.318], [3.846, 8.883, 5.104], [7.693, 2.221, 5.104], [5.77, 5.552, 5.104], [-3.846, 8.883, 5.104], [0.0, 2.221, 5.104], [-1.923, 5.552, 5.104], [0.0, 8.883, 5.104], [3.846, 2.221, 5.104], [1.923, 5.552, 5.104], [7.669, 2.208, 7.447], [-0.001, 2.227, 7.453], [3.86, 2.218, 7.456], [1.915, 5.556, 7.458], [3.831, 8.877, 7.465], [-1.92, 5.55, 7.46], [-3.847, 8.879, 7.475], [-0.022, 8.865, 7.481], [5.772, 5.573, 7.484], [9.587, 3.32, 8.197], [5.757, 10.003, 8.211], [1.942, 3.335, 8.211], [1.899, 9.989, 8.237], [5.772, 3.343, 8.243], [3.822, 6.655, 8.274], [3.837, 0.016, 8.278], [-3.82, 6.653, 8.285], [-0.002, 6.64, 8.298], [9.589, 3.276, 10.541], [5.736, 9.997, 10.549], [1.947, 3.351, 10.567], [1.863, 9.976, 10.593], [5.781, 3.359, 10.628], [3.851, 6.692, 10.656], [3.82, 0.051, 10.659], [-3.82, 6.672, 10.676], [0.001, 6.529, 10.706], [9.564, 1.085, 11.422], [1.841, 1.175, 11.44], [-1.822, 7.802, 11.433], [-0.027, 4.265, 11.468], [5.787, 7.811, 11.474], [1.838, 7.77, 11.461], [3.874, 4.438, 11.485], [5.763, 1.17, 11.494], [7.709, 4.397, 11.5], [8.862, 2.848, 13.521], [5.911, 2.921, 13.634], [2.999, 2.945, 13.61], [0.14, 7.879, 13.745], [3.083, 7.989, 13.709], [-2.833, 7.986, 13.726], [0.18, 2.959, 13.804], [7.306, 0.454, 13.762], [10.283, 0.412, 13.792], [4.537, 5.526, 13.801], [4.539, 0.433, 13.793], [7.261, 5.524, 13.816], [-1.224, 5.41, 13.829], [1.512, 0.39, 13.82], [1.521, 5.434, 13.845], [5.883, 7.923, 13.996], [3.044, 1.497, 15.974], [8.774, 1.505, 15.989], [-2.75, 6.475, 16.003], [3.016, 6.482, 16.011], [7.364, 3.97, 15.988], [4.459, 3.974, 15.987], [5.914, 1.505, 15.994], [1.568, 8.98, 16.01], [-1.294, 3.98, 16.029], [-1.294, 8.969, 16.016], [0.139, 1.498, 16.052], [0.137, 6.501, 16.054], [1.571, 3.985, 16.036], [4.442, 9.001, 16.087], [-4.183, 8.989, 16.097], [5.902, 6.457, 16.146], [7.342, 2.528, 18.283], [1.585, 2.533, 18.294], [-4.188, 7.517, 18.324], [1.58, 7.528, 18.3], [5.907, 0.031, 18.296], [0.13, 0.037, 18.333], [5.901, 5.002, 18.329], [0.138, 5.021, 18.326], [-2.747, 5.028, 18.279], [3.02, 5.034, 18.278], [3.029, 0.042, 18.271], [8.782, 0.043, 18.286], [-1.313, 2.533, 18.305], [4.47, 2.529, 18.273], [-1.305, 7.525, 18.298], [4.45, 7.522, 18.33], [4.471, 1.077, 20.535], [10.228, 1.07, 20.573], [4.457, 6.066, 20.592], [-1.301, 6.066, 20.564], [-2.748, 8.555, 20.534], [3.016, 8.565, 20.571], [3.022, 3.592, 20.535], [8.784, 3.574, 20.542], [5.908, 3.562, 20.591], [0.134, 3.567, 20.588], [5.896, 8.552, 20.597], [0.145, 8.556, 20.583], [7.345, 1.072, 20.564], [1.572, 1.075, 20.545], [7.34, 6.059, 20.576], [1.586, 6.073, 20.586]]}, "structure_relaxed_in_r2scan": {"lattice_angstrom": [[11.539, 0.0, 0.0], [-5.77, 9.993, 0.0], [0.955, 2.144, 38.958]], "species": ["Al", "Al", "Al", "Al", "Al", "Al", "Al", "Al", "Al", "Al", "Al", "Al", "Ta", "Ta", "Ta", "Ta", "Ta", "Al", "Al", "Al", "Al", "Al", "Al", "Al", "Al", "Al", "Ta", "Al", "Ta", "Al", "Ta", "Al", "Si", "Si", "Si", "Si", "Si", "Si", "Si", "Si", "Si", "Si", "Si", "Si", "Si", "Si", "Si", "Si", "Si", "Si", "Si", "Si", "Si", "Si", "Si", "Si", "Si", "Si", "Si", "Si", "Si", "Si", "Si", "Si", "Si", "Si", "Si", "Si", "Si", "Si", "Si", "Si", "Si", "Si", "Si", "Si", "Si", "Si", "Si", "Si", "Si", "Si", "Si", "Si", "Si", "Si", "Si", "Si", "Si", "Si", "Si", "Si", "Si", "Si", "Si", "Si", "Si", "Si", "Si", "Si", "Si", "Si", "Si", "Si", "Si", "Si", "Si", "Si", "Si", "Si", "Si", "Si", "Si", "Si", "Si", "Si", "Si", "Si", "Si", "Si", "Si", "Si", "Si", "Si", "Si", "Si", "Si", "Si", "Si", "Si", "Si", "Si", "Si", "Si", "Si", "Si", "Si", "Si", "Si", "Si", "Si", "Si", "Si", "Si", "Si", "Si", "Si", "Si", "Si", "Si", "Si", "Si", "Si", "Si", "Si", "Si", "Si", "Si", "Si", "Si", "Si", "Si", "Si", "Si", "Si", "Si", "Si", "Si", "Si", "Si", "Si", "Si", "Si", "Si", "Si", "Si", "Al", "Ta", "Al", "Ta", "Al", "Al", "Ta", "Al", "Al", "Al", "Al", "Al", "Al", "Al", "Al", "Ta", "Ta", "Ta", "Ta", "Ta", "Al", "Al", "Al", "Al", "Al", "Al", "Al", "Al", "Al", "Al", "Al", "Al", "Al", "Al", "Al", "Al", "Ta", "Ta", "Ta", "Ta", "Al", "Al", "Al", "Al", "Al", "Al", "Al", "Al", "Al", "Al", "Al", "Al", "Ta", "Ta", "Ta", "Ta", "Al", "Al", "Al", "Al", "Al", "Al", "Al", "Al"], "cartesian_positions_angstrom": [[2.054, 0.07, -16.183], [-2.248, 7.533, -16.129], [6.362, 7.53, -16.116], [9.254, 2.545, -16.093], [7.822, 0.012, -16.104], [0.615, 7.548, -16.065], [7.826, 5.068, -16.087], [6.38, 2.544, -16.088], [3.497, 7.54, -16.051], [0.61, 2.574, -16.015], [2.064, 5.016, -16.004], [3.515, 2.571, -16.007], [10.716, 0.059, -16.032], [4.928, 0.056, -16.041], [4.949, 5.033, -16.022], [-0.827, 5.039, -16.023], [-3.72, 8.616, -14.046], [9.184, 1.084, -13.891], [-2.334, 6.115, -13.824], [3.39, 1.004, -13.827], [6.456, 1.095, -13.896], [0.718, 0.993, -13.822], [0.664, 6.086, -13.809], [6.442, 6.104, -13.802], [3.478, 6.08, -13.773], [-0.891, 8.524, -13.742], [7.832, 3.537, -13.893], [4.998, 8.519, -13.727], [2.07, 8.648, -13.819], [-0.901, 3.567, -13.67], [2.047, 3.594, -13.62], [5.031, 3.683, -13.568], [3.862, 2.306, -11.536], [1.95, 5.557, -11.526], [0.09, 2.305, -11.528], [3.725, 8.946, -11.492], [7.712, 2.394, -11.488], [-3.814, 8.872, -11.509], [0.172, 8.922, -11.464], [-1.922, 5.579, -11.388], [5.734, 5.623, -11.399], [7.716, 0.182, -10.571], [-1.885, 9.993, -10.702], [0.042, 6.697, -10.617], [-5.744, 9.991, -10.712], [1.974, 3.387, -10.606], [-1.869, 3.373, -10.581], [3.809, 6.742, -10.589], [5.775, 3.41, -10.572], [7.69, 6.697, -10.56], [1.934, 10.069, -8.22], [-1.886, 10.038, -8.303], [0.019, 6.69, -8.253], [5.759, 10.036, -8.309], [1.941, 3.348, -8.227], [3.83, 6.699, -8.235], [-1.885, 3.356, -8.222], [7.696, 6.683, -8.223], [5.755, 3.369, -8.216], [1.934, 1.112, -7.49], [1.921, 7.826, -7.462], [-1.912, 7.808, -7.48], [5.767, 1.15, -7.446], [9.64, 1.143, -7.445], [5.767, 7.809, -7.476], [0.023, 4.476, -7.453], [7.705, 4.462, -7.461], [3.843, 4.483, -7.447], [7.693, 4.442, -5.104], [5.77, 7.773, -5.104], [9.616, 1.11, -5.104], [0.0, 4.442, -5.104], [-1.923, 7.773, -5.104], [1.923, 1.11, -5.104], [3.846, 4.442, -5.104], [1.923, 7.773, -5.104], [5.77, 1.11, -5.104], [-1.923, 5.552, -4.318], [-3.846, 8.883, -4.318], [0.0, 2.221, -4.318], [1.923, 5.552, -4.318], [0.0, 8.883, -4.318], [3.846, 2.221, -4.318], [5.77, 5.552, -4.318], [3.846, 8.883, -4.318], [7.693, 2.221, -4.318], [-1.923, 5.552, -1.963], [-3.846, 8.883, -1.963], [0.0, 2.221, -1.963], [1.923, 5.552, -1.963], [0.0, 8.883, -1.963], [3.846, 2.221, -1.963], [5.77, 5.552, -1.963], [3.846, 8.883, -1.963], [7.693, 2.221, -1.963], [0.0, 6.662, -1.178], [-1.923, 9.993, -1.178], [1.923, 3.331, -1.178], [3.846, 6.662, -1.178], [1.923, 9.993, -1.178], [5.77, 3.331, -1.178], [-3.846, 6.662, -1.178], [0.0, 0.0, -1.178], [-1.923, 3.331, -1.178], [0.0, 6.662, 1.178], [-1.923, 9.993, 1.178], [1.923, 3.331, 1.178], [3.846, 6.662, 1.178], [1.923, 9.993, 1.178], [5.77, 3.331, 1.178], [-3.846, 6.662, 1.178], [5.77, 9.993, 1.178], [-1.923, 3.331, 1.178], [1.923, 7.773, 1.963], [5.77, 1.11, 1.963], [3.846, 4.442, 1.963], [5.77, 7.773, 1.963], [9.616, 1.11, 1.963], [7.693, 4.442, 1.963], [-1.923, 7.773, 1.963], [1.923, 1.11, 1.963], [0.0, 4.442, 1.963], [1.923, 7.773, 4.318], [5.77, 1.11, 4.318], [3.846, 4.442, 4.318], [5.77, 7.773, 4.318], [9.616, 1.11, 4.318], [7.693, 4.442, 4.318], [-1.923, 7.773, 4.318], [1.923, 1.11, 4.318], [0.0, 4.442, 4.318], [3.846, 8.883, 5.104], [7.693, 2.221, 5.104], [5.77, 5.552, 5.104], [-3.846, 8.883, 5.104], [0.0, 2.221, 5.104], [-1.923, 5.552, 5.104], [0.0, 8.883, 5.104], [3.846, 2.221, 5.104], [1.923, 5.552, 5.104], [7.683, 2.174, 7.445], [0.007, 2.196, 7.459], [3.864, 2.183, 7.452], [1.942, 5.516, 7.443], [3.838, 8.843, 7.473], [-1.932, 5.506, 7.443], [-3.84, 8.844, 7.479], [-0.011, 8.827, 7.461], [5.775, 5.548, 7.487], [9.594, 3.286, 8.211], [5.765, 9.968, 8.22], [1.954, 3.302, 8.218], [1.899, 9.95, 8.228], [5.781, 3.311, 8.223], [3.828, 6.617, 8.305], [3.856, -0.029, 8.255], [-3.815, 6.611, 8.299], [0.002, 6.581, 8.213], [9.613, 3.23, 10.565], [5.762, 9.947, 10.555], [1.968, 3.286, 10.578], [1.874, 9.897, 10.58], [5.813, 3.264, 10.6], [3.862, 6.658, 10.707], [3.877, -0.041, 10.621], [-3.816, 6.645, 10.696], [0.008, 6.466, 10.562], [9.567, 1.017, 11.393], [1.906, 1.082, 11.39], [-1.763, 7.722, 11.458], [0.002, 4.254, 11.481], [5.799, 7.769, 11.501], [1.783, 7.693, 11.485], [3.927, 4.349, 11.522], [5.791, 1.096, 11.517], [7.704, 4.334, 11.532], [8.869, 2.929, 13.556], [5.896, 3.031, 13.615], [2.947, 3.068, 13.67], [0.138, 7.968, 13.816], [3.062, 8.097, 13.724], [-2.827, 8.092, 13.735], [0.133, 3.08, 13.878], [7.317, 0.546, 13.77], [10.274, 0.508, 13.797], [4.555, 5.626, 13.816], [4.512, 0.533, 13.796], [7.228, 5.624, 13.821], [-1.24, 5.522, 13.884], [1.5, 0.512, 13.818], [1.486, 5.542, 13.881], [5.886, 8.002, 14.039], [3.013, 1.579, 16.007], [8.788, 1.583, 16.02], [-2.771, 6.561, 16.028], [3.017, 6.557, 16.028], [7.356, 4.044, 15.999], [4.452, 4.048, 16.007], [5.907, 1.604, 15.999], [1.567, 9.071, 16.049], [-1.314, 4.074, 16.079], [-1.312, 9.064, 16.05], [0.128, 1.55, 16.077], [0.125, 6.605, 16.096], [1.556, 4.068, 16.082], [4.429, 9.08, 16.118], [-4.184, 9.079, 16.115], [5.892, 6.55, 16.177], [7.326, 2.613, 18.316], [1.569, 2.617, 18.341], [-4.196, 7.603, 18.36], [1.576, 7.615, 18.344], [5.901, 0.114, 18.33], [0.123, 0.108, 18.372], [5.891, 5.083, 18.362], [0.13, 5.109, 18.369], [-2.757, 5.099, 18.304], [3.008, 5.107, 18.311], [3.021, 0.116, 18.304], [8.774, 0.117, 18.324], [-1.309, 2.611, 18.345], [4.464, 2.611, 18.307], [-1.32, 7.614, 18.337], [4.445, 7.6, 18.371], [4.461, 1.155, 20.577], [10.228, 1.139, 20.614], [4.445, 6.142, 20.64], [-1.32, 6.143, 20.602], [-2.754, 8.648, 20.578], [3.011, 8.642, 20.618], [3.017, 3.675, 20.587], [8.777, 3.648, 20.579], [5.898, 3.646, 20.635], [0.125, 3.652, 20.642], [5.888, 8.637, 20.644], [0.136, 8.634, 20.622], [7.334, 1.141, 20.601], [1.565, 1.152, 20.592], [7.342, 6.137, 20.609], [1.583, 6.144, 20.632]]}}], "notes_on_the_results": {"notes": ["the search could add or remove atoms at the chemical potentials given, as if from a reservoir, and the interface energy includes what that gained; had the two crystals been their only source, with pure elements left over, the same cells would give 1.31 J/m², or less if those elements reacted in turn"]}, "run_times": ["structure search with the learned potential PET-MAD, 8 runs (188 to 240 atoms): 653 to 1,695 s each on 16 vCPUs (AMD EPYC, Intel Xeon).", "r²SCAN relaxation in our DFT code, 4 runs (215 to 240 atoms): 269 to 485 s each on 16 vCPUs (AMD EPYC).", "r²SCAN single point in our DFT code (218 atoms): 2,467 s on 16 vCPUs (Intel Xeon).", "r²SCAN single point in our DFT code, 2 runs (215 to 229 atoms): 124 to 213 s each on 16 vCPUs (AMD EPYC).", "r²SCAN single point in our DFT code (240 atoms): 176 s on 60 vCPUs (Intel Xeon)."]}